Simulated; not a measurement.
{"property": "how strain changes a hop's barrier", "host": "bixbyite Sc2O3", "formula": "Sc2O3", "defect": "an interstitial H", "symbol": "H_i", "method": "Plane-wave PAW DFT, in a supercell of 160 sites with one k-point away from Γ, Gaussian smearing of 0.01 eV and no symmetry, at 0 K and without vibrations, dispersion or spin–orbit coupling. The starts are the lowest form and the highest saddle of the lowest path for long-range travel that a search with elastic bands had found in r²SCAN, without strain and with an older build. r²SCAN relaxed the atoms to 0.005 eV/Å without strain, and to 0.01 at each strain of the series. The saddle, to twice those forces, came from a minimum-mode search that tested its curvature and order once but not its ends, and was mostly followed by relaxations across that mode and our own Newton steps along it. HSE06 and PBEsol each moved the atoms again, without strain. Each method has its own lattice and elastic constants, and its cutoff's middle is 570 eV in r²SCAN, 510 eV in HSE06 and 510 eV in PBEsol. Each relaxed cell was searched for lower electronic states. A strained one starts from the unstrained structure and magnetic order, so another form may come lower under strain. Dipoles come from the stress less the perfect supercell's, averaged over the defect's own symmetry. Charged formation energies have Kumagai and Oba's correction, with r²SCAN's static permittivity and its slope in the strain. Their dipoles take the band edge's own slope, in place of the program's estimated offset. A barrier is a plain difference of energies.", "known_error": "This kind missed its check against measurements. The main methods missed five measured migration volumes, all small, by 93% of their mean size on average. Only one was in a host with a gap, germanium, where r²SCAN has the right sign but over twice the size. No saddle's anisotropy was checked. A migration volume can depend on the supercell's size, mostly in oxides and Ge. In r²SCAN a larger supercell changed 13 of 77 migration volumes by over 10% and 0.5 Å³, with a median of 19% among those. Ten of them were among the 32 in oxides, and two among the five in Ge.", "definitions": "Strain and stress are positive in tension. The conventional cell's a lies along x and its b in the plane of x and y, and tensors are listed as xx, yy, zz, yz, xz and xy. The elastic dipole is minus the formation energy's slope in the strain, with the atoms' chemical potentials fixed. The relaxation volume is that energy's slope in the pressure, where 1 Å³ is 6.24 meV/GPa. It's the crystal's change of volume at a fixed number of sites. An atom's listed neighbours are only its nearest, and may leave out bonds that are over about a tenth longer. A charged defect's values depend on where its electrons go, and have the Fermi level tied to the valence band's top unless they name the conduction band. Where a strain splits either edge, dipoles and slopes take its mean. The barrier is the saddle's energy over the lowest form's, which needn't lie beside it, and leaves out the defect's formation. The migration dipole is the saddle's less the mean over the lowest form's orientations, and a positive migration volume means that pressure raises the barrier. Under biaxial strain the crystal is a film on the named plane with a free face, and under uniaxial stress a bar along the named direction with free sides, both by linear elasticity. Slopes are for the printed orientation under each equivalent plane or direction. The series takes at each sign the one that lowers the energy most, as if the defect could turn, and does so for the form and the saddle separately, so it gives the easiest copy of this hop, which needn't be enough for long-range travel. The barrier's slopes hold only while a strain splits the lowest form's orientations by less than kT.", "notes": ["This charge needn't be the stable one at a given Fermi level."], "host_crystal": {"space_group": "Ia-3", "a_b_c_Å": {"r²SCAN": [9.834, 9.834, 9.834], "HSE06": [9.825, 9.825, 9.825], "PBEsol": [9.788, 9.788, 9.788]}, "volume_per_atom_Å3": {"r²SCAN": 11.89, "HSE06": 11.85, "PBEsol": 11.72}, "bulk_modulus_GPa": {"r²SCAN": 182, "HSE06": 182, "PBEsol": 179}, "elastic_constants_in_r²SCAN_GPa": {"C11": 288, "C12": 129, "C44": 93}, "band_gap_eV": {"r²SCAN": 4.44, "HSE06": 5.71, "PBEsol": 3.86}, "gap_under_pressure_meV_per_GPa": {"r²SCAN": 8.3, "HSE06": 8.1, "PBEsol": 6.1}}, "lowest_form": {"charge": 1, "net_spin_μB": 0, "structure_in_r²SCAN": {"point_group_within_0.1_Å": "1", "in_words": "One H lies between the sites, with 1 O at 1.00 Å.", "nearest_atoms_Å": ["H 0.00 0.00 0.00", "O 0.63 0.34 -0.69"]}, "Bader_charges_and_volumes_in_r²SCAN": "H +0.60 e and 1.4 Å³; the perfect host's O -1.40 e and 14.1 Å³; the perfect host's Sc +2.10 e and 8.6 Å³", "elastic_dipole_eV": {"r²SCAN": [2.0, 4.7, 2.0, 0.8, 0.8, -0.7], "HSE06": [1.9, 4.8, 2.0, 0.7, 0.8, -0.6], "PBEsol": [1.7, 4.7, 1.7, 0.6, 0.9, -0.6]}, "relaxation_volume_Å3": {"r²SCAN": 2.6, "HSE06": 2.6, "PBEsol": 2.4}, "relaxation_volume_with_the_Fermi_level_at_the_conduction_band_Å3": {"r²SCAN": 3.9, "HSE06": 3.9, "PBEsol": 3.4}}, "saddle": {"charge": 1, "net_spin_μB": 0, "structure_in_r²SCAN": {"point_group_within_0.1_Å": "1", "in_words": "One H lies between the sites, with 2 O at 1.24 to 1.28 Å. The host's other largest moves are O by 0.59 Å.", "nearest_atoms_Å": ["H 0.00 0.00 0.00", "O -0.88 -0.24 -0.84", "O 0.78 -0.24 0.99"]}, "Bader_charges_and_volumes_in_r²SCAN": "H +0.58 e and 1.3 Å³", "elastic_dipole_eV": {"r²SCAN": [1.8, 6.6, 3.2, -1.0, -0.4, 1.8], "HSE06": [1.9, 6.8, 3.4, -0.9, -0.3, 2.1], "PBEsol": [1.9, 6.2, 3.1, -1.0, -0.4, 1.7]}, "relaxation_volume_Å3": {"r²SCAN": 3.4, "HSE06": 3.5, "PBEsol": 3.3}, "relaxation_volume_with_the_Fermi_level_at_the_conduction_band_Å3": {"r²SCAN": 4.7, "HSE06": 4.9, "PBEsol": 4.3}}, "hop": {"largest_moves_between_its_ends": "H by (-0.7, -0.4, -0.9) Å", "barrier_eV": {"r²SCAN": 0.92, "HSE06": 0.93, "PBEsol": 0.79}, "migration_dipole_eV": {"r²SCAN": [-1.1, 3.7, 0.3, -1.0, -0.4, 1.8], "HSE06": [-1.0, 3.9, 0.5, -0.9, -0.3, 2.1], "PBEsol": [-0.8, 3.5, 0.4, -1.0, -0.4, 1.7]}, "migration_volume_Å3": {"r²SCAN": 0.8, "HSE06": 1.0, "PBEsol": 0.9}, "slopes_of_the_barrier": {"meV_per_%_of_biaxial_strain": {"(0 0 1)": {"r²SCAN": -23, "HSE06": -25, "PBEsol": -23}, "(0 1 0)": {"r²SCAN": 42, "HSE06": 39, "PBEsol": 37}, "(1 0 0)": {"r²SCAN": -49, "HSE06": -52, "PBEsol": -46}}, "meV_per_%_of_strain_under_uniaxial_stress": {"[1 1 0], [0 1 -1]": {"r²SCAN": -32, "HSE06": -33, "PBEsol": -30}, "[1 -1 0]": {"r²SCAN": 14, "HSE06": 16, "PBEsol": 13}, "[1 0 -1]": {"r²SCAN": 11, "HSE06": 11, "PBEsol": 9}, "[1 0 1]": {"r²SCAN": 21, "HSE06": 19, "PBEsol": 19}, "[0 1 1]": {"r²SCAN": -6, "HSE06": -8, "PBEsol": -5}}}, "classical_rates_with_an_assumed_prefactor_of_1e13_per_s": {"at_400_°C": {"log10_of_hops_per_s": {"r²SCAN": 6.1, "HSE06": 6.0, "PBEsol": 7.1}, "factor_at_1_GPa_of_pressure": {"r²SCAN": 0.92, "HSE06": 0.9, "PBEsol": 0.91}, "range_of_the_methods_in_decades": 1.1}}}, "agreement_of_the_methods": "Each of the defect's volumes and slopes has 3 methods. Of the 13 that aren't close to zero, they agree on every sign, and their range is a median 12% of the largest size.", "series_in_r²SCAN": {"hydrostatic_pressure": {"volume_change_%": [-1.5, 0.0, 1.5], "pressure_GPa": [2.83, 0.0, -2.64], "lowest_form": {"mean_distance_from_H_to_its_1_nearest_O_Å": [0.998, 0.996, 0.995]}, "saddle": {"mean_distance_from_H_to_its_2_nearest_O_Å": [1.263, 1.26, 1.258]}, "barrier_eV": [0.934, 0.923, 0.907]}, "biaxial_strain_on_(0 0 1)_unless_another_is_named": {"strain_%": [-2.0, -1.0, 0.0, 1.0, 2.0], "stress_GPa": [-6.42, -3.11, 0.0, 2.92, 5.64], "volume_change_per_unit_strain": 1.1, "lowest_form": {"plane": ["(0 1 0)", "(0 1 0)", null, "(0 0 1)", "(0 0 1)"], "mean_distance_from_H_to_its_1_nearest_O_Å": [1.008, 1.002, 0.996, 0.997, 0.997]}, "saddle": {"plane": ["(0 1 0)", "(0 1 0)", null, "(1 0 0)", "(1 0 0)"], "mean_distance_from_H_to_its_2_nearest_O_Å": [1.259, 1.26, 1.26, 1.256, 1.252]}, "barrier_eV": [0.896, 0.913, 0.923, 0.889, 0.85]}, "uniaxial_stress_along_[1 1 0]_unless_another_is_named": {"strain_%": [-1.0, 0.0, 1.0], "stress_GPa": [-2.34, 0.0, 2.25], "volume_change_per_unit_strain": 0.42, "lowest_form": {"direction": ["[1 0 -1]", null, "[0 1 1]"], "mean_distance_from_H_to_its_1_nearest_O_Å": [1.001, 0.996, 0.996]}, "saddle": {"direction": ["[1 0 1]", null, "[1 1 0]"], "mean_distance_from_H_to_its_2_nearest_O_Å": [1.261, 1.26, 1.257]}, "barrier_eV": [0.923, 0.923, 0.907]}}, "run_times": ["r²SCAN relaxation and search for lower states of the perfect supercell, in the DFT code (160 atoms): 311 s on 8 vCPUs (AMD EPYC).", "r²SCAN relaxation and search for lower states, in the DFT code (161 atoms): 350 s on 8 vCPUs (AMD EPYC).", "r²SCAN relaxations and searches for lower states under strain of the perfect supercell, in the DFT code, 8 runs (160 atoms): 551 to 1,122 s each on 8 vCPUs (AMD EPYC).", "r²SCAN relaxations and searches for lower states under strain, in the DFT code (161 atoms): 2,930 s on 8 vCPUs (AMD EPYC).", "r²SCAN saddle search and search for lower states, in the DFT code (161 atoms): 1,423 s on 8 vCPUs (AMD EPYC).", "r²SCAN saddle searches and searches for lower states under strain, in the DFT code (161 atoms): 2,538 s on 8 vCPUs (AMD EPYC).", "HSE06 relaxation and search for lower states of the perfect supercell, in the DFT code (160 atoms): 33 s on one H200.", "HSE06 relaxation and search for lower states, in the DFT code (161 atoms): 37 s on one H200.", "HSE06 saddle search and search for lower states, in the DFT code (161 atoms): 39 s on one H200.", "PBEsol relaxation and search for lower states of the perfect supercell, in the DFT code (160 atoms): 114 s on 8 vCPUs (AMD EPYC).", "PBEsol relaxation and search for lower states, in the DFT code (161 atoms): 163 s on 8 vCPUs (AMD EPYC).", "PBEsol saddle search and search for lower states, in the DFT code (161 atoms): 147 s on 8 vCPUs (AMD EPYC)."]}